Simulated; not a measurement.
{"formula": "YPtAl3", "space_group": "Pnma", "property": "relaxed structure and formation energy", "method": {"name": "r²SCAN", "program": "dft", "known_error": "On alloys and other crystals with few anions or none in our tests, it missed measured formation enthalpies by 0.05 eV per atom and volumes by 1.5% on average. Its competing phases and elements may have used any of our builds. Put on one zero, their energies agreed within 0.13 meV per atom in nine of ten, but about one magnetic run in fifty ended in another state."}, "notes": ["A learned potential took the relaxation's first steps, and DFT finished it. No distortion of lower symmetry was looked for, except any that an order of spins or orbitals brings, so the crystal may be unstable against one.", "The values with spin–orbit coupling rest on a further run, with no atom moved. All the others leave it out.", "The hull is built from a list of measured and predicted phases of these elements, in the same method. Most of those were relaxed by a learned potential and then loosely by DFT, which in a few left the potential's cell as it was.", "In our tests the cohesive energies of 22 transition metals missed by 0.4 eV per atom on average, and a compound carries its elements' errors in proportion.", "The states at the Fermi level are averaged over about 0.1 eV.", "A label such as Al1 counts that element's sites, in the structure's order.", "The formation energy is relative to hcp Y (ferromagnetic in r²SCAN, unlike the real metal; the moments lower that metal by about 40 meV per Y atom), fcc Pt and fcc Al.", "Our list of phases has no other structure of this formula, so none was compared."], "structure": {"cell": {"a": 8.309, "b": 4.175, "c": 10.867}, "sites": [["Y", "4c", 0.1879, 0.25, 0.0136], ["Pt", "4c", 0.1035, 0.25, 0.3559], ["Al", "4c", 0.059, 0.25, 0.586], ["Al", "4c", 0.3556, 0.25, 0.7184], ["Al", "4c", 0.389, 0.25, 0.2968]], "relaxed_in": "r²SCAN", "before_relaxation": {"source": "a calculated one from the Alexandria database", "space_group": "Pnma", "cell": {"a": 8.359, "b": 4.196, "c": 10.883}, "sites": [["Y", "4c", 0.1886, 0.25, 0.0149], ["Pt", "4c", 0.1014, 0.25, 0.3545], ["Al", "4c", 0.0604, 0.25, 0.5861], ["Al", "4c", 0.3546, 0.25, 0.7178], ["Al", "4c", 0.3897, 0.25, 0.302]]}}, "values": {"formation_energy_eV_per_atom": -0.884, "energy_above_hull_meV_per_atom": 62, "cohesive_energy_eV_per_atom": 5.0, "band_gap_eV": 0.0, "states_at_fermi_level_per_eV_per_atom": 0.35, "unenhanced_sommerfeld_coefficient_mJ_per_K2_per_mol_of_atoms": 0.83, "density_g_per_cm3": 6.43, "volume_Å3_per_atom": 18.85, "magnetic_order": "none", "formation_energy_with_spin_orbit_eV_per_atom": -0.881, "band_gap_with_spin_orbit_eV": 0.0, "states_at_fermi_level_with_spin_orbit_per_eV_per_atom": 0.36, "dimensions_of_bonding": 3, "is_polar": false, "nearest_neighbours_Å": {"Pt–Al": 2.44, "Y–Al": 3.07}, "neighbours": {"Y": "11 Al at 3.07 to 3.74 Å, 2 Pt at 3.21 Å and 2 Y at 3.77 Å [2 more Pt at 3.73 to 3.79 Å]", "Pt": "7 Al at 2.44 to 2.59 Å and 2 Y at 3.21 Å", "Al1": "3 Pt (1 at 2.53 and 2 at 2.56 Å), 6 Al at 2.72 to 3.13 Å and 3 Y (2 at 3.07 and 1 at 3.27 Å)", "Al2": "2 Pt at 2.59 Å, 6 Al at 2.72 to 3.04 Å and 4 Y (2 at 3.07, 1 at 3.50 and 1 at 3.74 Å)", "Al3": "2 Pt at 2.44 and 2.46 Å (152° apart), 6 Al (2 at 2.98, 2 at 3.04 and 2 at 3.13 Å) and 4 Y (2 at 3.21, 1 at 3.23 and 1 at 3.50 Å) [distorted cuboctahedron]"}, "lowest_mixture_of_other_formulas": [{"formula": "Y4Pt9Al24", "space_group": "P-1", "share_of_atoms": 0.463, "formation_energy_eV_per_atom": -0.993, "structure_is_by_analogy": true}, {"formula": "YPtAl2", "space_group": "Cmcm", "share_of_atoms": 0.35, "formation_energy_eV_per_atom": -1.08, "structure_is_by_analogy": true}, {"formula": "YAl2", "space_group": "Fd-3m", "share_of_atoms": 0.188, "formation_energy_eV_per_atom": -0.581, "structure_is_from": "the Materials Project"}], "energy_above_that_mixture_meV_per_atom": 62}, "notes_on_the_results": {"notes": ["The relaxed crystal is itself among the listed phases, one built by analogy with a form of YNiAl₃.", "No lower state came from starting with parallel or opposed spins."]}, "run_times": {"relaxation_and_ground_state": ["The learned potential PET-MAD, first guess at the structure, which DFT may not use (20 atoms): 16 s on 4 vCPUs (AMD EPYC).", "r²SCAN single point, 3 runs (20 atoms): from 24 s (112 k-points, light settings) to 32 s (36 k-points, spin-polarised) on 4 vCPUs (Intel Xeon), summing to 84 s.", "r²SCAN single point, 10 runs: from 9 s (20 atoms, 108 k-points, spin-polarised, light settings) to 86 s (40 atoms, 75 k-points, spin-polarised, light settings) on 16 vCPUs, summing to 4.5 min.", "r²SCAN relaxation, 2 runs (20 atoms): 18 s (120 k-points, 6 steps) and 23 s (240 k-points, 4 steps) on 16 vCPUs (Intel Xeon).", "r²SCAN single point with band energies (20 atoms, 120 k-points, bands at 113 k-points): 18 s on 16 vCPUs (Intel Xeon).", "r²SCAN single point with density of states (20 atoms, 72 k-points, 576-point k-mesh for the density of states): 12 s on 16 vCPUs (Intel Xeon).", "r²SCAN+SOC single point with density of states (20 atoms, 72 k-points, 576-point k-mesh for the density of states): 82 s on 16 vCPUs (Intel Xeon).", "Together these used 2.0 vCPU-hours."]}}